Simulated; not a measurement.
{"formula": "Ca2TeS", "space_group": "P6_3/mmc", "property": "orbital make-up of the electronic states", "method": {"name": "r²SCAN+rVV10, with Löwdin's projections of the states", "program": "our DFT code", "known_error": "In our tests on 61 crystals, our DFT code and VASP agreed within 0.05 eV on a centre and 1 point on a share nine times in ten, but another choice of orbitals often changes a share by 10 to 60% of itself, and typically moves a centre by 0.1 eV, or by 0.3 for an early metal's d and 0.7 for a metal's p."}, "notes": ["Our DFT code projects the states on free atoms' orbitals, made orthogonal by Löwdin's method, and our own script averages over energy, so counts and shares are approximate.", "A shell's centre is the mean energy of the middle 80% of its filled states, over all its element's atoms, and its marks are the means around their 10% and 90% points. Its count includes its share of the bonds, so a formally empty shell has one too.", "Energies are from the valence-band top, and states are counted down to −17 eV. A shell may have gaps between its marks, so its centre is a mean and needn't be a level. Weight in a distant band can pull a mark far out, and the centre too.", "The shares of the highest filled and the lowest empty state are means over any states that are degenerate with them. Those within 0.3 eV can differ, since a flatter band nearby can outweigh that state.", "The rest of the states lies in shells that aren't named, such as most elements' outer s, or in no orbital, as between the atoms. Most metals' empty p shells aren't projected on, so their neighbours' counts and shares take in part of that weight.", "The empty d shell of Ca is projected on for the shares, and not for the counts.", "The d shell of Ca is wide enough to take in part of the neighbours' states, so its weight in the filled states can be too high.", "These states are calculated without spin–orbit coupling, which would split Te 5p.", "The remaining notes are on the crystal's structure and ground state.", "The gap in r²SCAN+rVV10 is typically 20 to 30% too narrow, by our tests.", "With spin–orbit coupling a gap in r²SCAN+rVV10 is usually too narrow, so it needn't be nearer the real one than the gap without."], "values": {"filled_shells": {"Te 5s": {"electrons_per_atom": 1.8, "centre_eV": -10.2, "lower_mark_eV": -10.5, "upper_mark_eV": -9.9}, "Te 5p": {"electrons_per_atom": 5.4, "centre_eV": -1.73, "lower_mark_eV": -3.2, "upper_mark_eV": -0.7}, "S 3p": {"electrons_per_atom": 5.4, "centre_eV": -2.82, "lower_mark_eV": -3.7, "upper_mark_eV": -1.9}}, "shares_within_0.3_eV_of_the_valence_band_top_percent": {"Te 5p": 80, "Ca 3d": 13, "S 3p": 6, "the rest": 1}, "shares_within_0.3_eV_of_the_conduction_band_bottom_percent": {"Ca 3d": 88, "Te 5p": 1, "S 3p": 1, "the rest": 10}, "shares_of_the_highest_filled_state_percent": {"Te 5p": 82, "S 3p": 10, "Ca 3d": 7, "the rest": 1}, "shares_of_the_lowest_empty_state_percent": {"Ca 3d": 90, "the rest": 10}}, "structure": {"cell": {"a": 4.222, "c": 14.106}, "sites": [["Ca", "4f", "1/3", "2/3", 0.6113], ["Te", "2c", "1/3", "2/3", 0.25], ["S", "2a", 0, 0, 0]], "relaxed_in": "r²SCAN+rVV10", "starting_structure": "a calculated one from the Alexandria database"}, "ground_state": {"method": "r²SCAN+rVV10", "program": "our DFT code", "energy_above_hull_meV_per_atom": 62, "magnetic_order": "none"}, "run_times": {"this_property": ["Our DFT code, r²SCAN+rVV10 single point with density of states, 2 runs (8 atoms, 147 k-points, 900-point k-mesh for the density of states): 11 s each on 16 vCPUs (AMD EPYC).", "Of these, the runs added for the analysis of the shells (methods run: r²SCAN+rVV10) used 2.9 vCPU-minutes.", "Of these, the runs added for the analysis of the band edges (methods run: r²SCAN+rVV10) used 2.9 vCPU-minutes.", "A calculation may also rest on runs that weren't added for it."]}}